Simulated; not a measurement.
{"film": "amorphous In–Zn oxide (In:Zn = 1:3)", "defect": "one added H", "method": "Plane-wave PAW DFT in VASP 6.6.1, with the potentials In_d, Ga_d_GW, Zn, O and H, at 450 eV, in a periodic amorphous cell of about 72 metal atoms, made self-consistent at the one k-point (¼, ¼, ¼). Each run begins with a rough one in PBEsol, which in a charged cell gives a BRMIX warning, as it starts from neutral atoms. Every run is a single point at a structure that r²SCAN relaxed in our DFT code, in a cell that a learned potential had quenched. A defect's structure is a minimum from a search about one site. It needn't be the lowest there, nor its charge the stable one. The cell has one defect for about 100 O, and a uniform background cancels any charge. Its O are matched to the perfect film's by the least movement, which also names any vacant site, and a distance from the defect is from the nearest of that site and its H. r²SCAN and LAK are meta-GGAs, and HSE06 is a screened hybrid. A shift is a core electron's binding energy, as XPS sees it, less its element's mean in the perfect cell. An initial-state shift has no hole, and is that of the depth of r²SCAN's 1s level, for the metals too. A shift with the hole comes from the cost in total energy of taking an electron from one atom's O 1s, In 3d, Ga 2p or Zn 2p shell and out of the cell, while the valence electrons relax, without spin, and the atoms and the other core electrons are held. That cost less the 1s level's depth is set against its mean over eight O, or two atoms of that metal, drawn at random from the perfect cell, and the difference is added to the initial-state shift. A defect's cell is aligned with the perfect one on the levels of the half of the atoms that lie furthest from the defect. The atoms described are any hydroxyl's O, the nearest metal to any H on metal and, where electrons are trapped, the nearby metal or pair of metals whose spheres gain most s electrons in r²SCAN. Beside an H, those must also match the metals that hold the electrons in our DFT code. If that leaves no O or no metal, the most changed one is added, which is that within 4 Å whose 1s level the defect moves most, up or down. In, Ga and Zn count as bonded to O within 2.65, 2.35 and 2.5 Å, and to H within 2.45, 2.2 and 2.25, and H to O within 1.3.", "film's_making": "The film is modelled by 7 cubic, periodic and stoichiometric cells of 153 atoms, with no surface and no hydrogen of their own. A learned potential cooled each from a melt, at 30 K/ps from 1,900 to 700 K, at no pressure. Most compositions were cooled more slowly, but those like this one then tend to crystallise. 3 more of this film's cells were dropped for beginning to crystallise. r²SCAN relaxed the cells to zero pressure, though a cube keeps a shear stress of about 1 GPa, and aged them: it put a vacancy (neutral, and +2) or a proton at each O, or a hydride beside each metal atom, relaxed, undid that and relaxed again, and kept any form that was over 0.04 eV lower with no O–O or metal–metal bond. A wider search can still find lower ones. A sputtered or ALD film isn't made so, and its structure may differ.", "known_errors": "An initial-state shift can have the wrong sign beside a defect: in our first 450 or so defects, r²SCAN's hole added 0.4 to 1.0 eV at a hydroxyl, and took 0.3 to 1.0 eV from a metal with trapped electrons, 0.2 ± 0.1 from a hydride's metal and 0.1 ± 0.2 from an O beside a vacancy. Beside a charged defect that was alone, with no free carriers, the shifts would be roughly 0.2 eV higher for each positive charge and lower for each negative one, which can be 100% of them, and that isn't added. The few drawn atoms leave the zero of the shifts with a hole unsure by about 0.04 eV, or 8% of a shift of 0.5 eV. In five defects' cells, a cutoff of 600 eV or four k-points moved r²SCAN's shifts by at most 0.01 eV, or 2% of their mean size. Between gases, such shifts were within about 5% of those of PySCF with all electrons, though each metal had only two or three gases. No larger cell was tried, and no second code has repeated a film.", "lab_check": "Against hydroxyls' measured O 1s shifts in eight crystalline hydroxides and oxyhydroxides, r²SCAN's were 14% (0.16 eV) off on average, mostly too small, which passes our bar of 25%. LAK's and HSE06's were 12% off. In amorphous InGaZnO₄, ZnGa₂O₄ and ZnAl₂O₄, seven separations of O 1s from a metal's line, less the same in that metal's own oxide, were 92% (0.23 eV) off in r²SCAN, which misses that bar, though the sources themselves scatter by 0.1 to 0.3 eV. The shifts of metal–metal bonds in GaSe and InSe had the right sign and were 33% too small, but are too few for a test. No shift at a vacancy or a hydride was checked.", "series": "XPS shifts: added H atoms in amorphous In–Zn oxide (In:Zn = 1:3)", "cell": {"name": "cell 1, site 91", "atoms_with_no_defect": "In18 Zn54 O81", "side_Å": 12.35, "film's_density_g/cm³": 6.03}, "charge": "+1", "hydrogen_is": "a hydroxyl", "atoms_within_4_Å_of_the_defect_or_described_below,_by_their_numbers_in_this_cell,_xyz_in_Å": "H 153: 0.00 0.00 0.00; O 132: 0.55 -0.29 0.77; O 147: -0.96 0.00 -1.55; Zn 41: 1.42 -1.84 -0.11; In 14: -0.84 -1.56 2.05; O 103: -0.70 2.40 1.09; Zn 59: -2.65 -0.19 -0.70; Zn 22: 1.09 2.11 1.51; In 4: -0.17 1.75 -2.24; O 91: -2.51 -0.56 1.23; Zn 51: -2.27 1.42 1.55; O 149: 0.05 -3.06 0.76; Zn 38: -0.59 -1.56 -2.71; O 79: 0.87 -2.47 -1.85; O 122: 1.92 1.02 -2.64; Zn 42: 2.34 -0.29 2.56; O 142: 0.79 -1.28 3.39; O 76: 3.25 -1.72 -0.75; O 115: 3.56 0.58 1.13; O 123: 0.76 3.44 -1.38; O 124: 1.57 1.38 3.21; O 101: -3.49 1.62 -0.08; Zn 36: 3.04 -0.55 -2.37", "atoms": [{"line": "O 1s of atom 132", "is": "a hydroxyl's O", "neighbours_(and_how_many_O_each_metal_has)": "Zn at 1.98 Å (4 O), In at 2.28 Å (5 O); H at 0.987 Å", "from_the_defect_Å": 0.99, "in_the_perfect_film": "Zn at 1.88 Å (4 O), Zn at 2.07 Å (5 O), Zn at 2.14 Å (4 O), In at 2.22 Å (5 O)", "moved_from_there_Å": 0.36, "initial-state_shift_in_r²SCAN_eV": 0.53, "of_which_the_change_from_the_perfect_film_eV": 0.87, "shift_with_the_hole_eV": {"r²SCAN": 1.15, "LAK": 1.29, "HSE06": 1.19}}, {"line": "Zn 2p of atom 22", "is": "the most changed metal within 4 Å", "neighbours": "O at 1.86, 1.92 and 2.01 Å; nearest metal Zn at 2.91 Å", "from_the_defect_Å": 2.82, "in_the_perfect_film": "O at 1.89, 1.96, 2.13 and 2.14 Å; nearest metal Zn at 2.76 Å", "moved_from_there_Å": 0.31, "initial-state_shift_in_r²SCAN_eV": 0.13, "of_which_the_change_from_the_perfect_film_eV": 0.48, "shift_with_the_hole_eV": {"r²SCAN": 0.12, "LAK": 0.09, "HSE06": 0.14}}], "other_atoms_within_4_Å": {"columns": "the atom (and its neighbours), its distance from the defect in Å, its initial-state shift in r²SCAN, and the change in that from the perfect film, in eV", "rows": ["O 147 (InZn2) 1.83 0.14 0.32", "Zn 41 (4 O) 2.33 0.26 0.12", "In 14 (5 O) 2.71 0.28 0.14", "O 103 (Zn3) 2.72 -0.58 0.18", "Zn 59 (4 O) 2.75 0.14 0.22", "In 4 (5 O) 2.85 0.05 0.06", "O 91 (InZn3) 2.85 0.11 0.04", "Zn 51 (4 O) 3.09 -0.29 0.07", "O 149 (In2Zn2) 3.15 0.37 0.20", "Zn 38 (4 O) 3.19 0.02 0.07", "O 79 (Zn4) 3.20 -0.09 -0.09", "O 122 (In2Zn2) 3.42 0.12 -0.01", "Zn 42 (4 O, was 5 O) 3.48 -0.11 0.38", "O 142 (InZn3) 3.71 -0.03 0.25", "O 76 (InZn3) 3.75 0.40 -0.06", "O 115 (InZn3) 3.78 -0.10 0.14", "O 123 (In3Zn) 3.79 0.10 0.02", "O 124 (Zn4) 3.84 -0.06 0.35", "O 101 (Zn4) 3.85 0.14 0.12", "Zn 36 (4 O) 3.90 0.08 -0.08"]}, "initial-state_shifts_in_r²SCAN_of_the_cell's_80_O_other_than_a_hydroxyl's": {"mean_change_from_the_perfect_film_of_the_12_within_4_Å_eV": 0.12, "greatest_eV": {"here": 0.53, "at_the_same_sites_in_the_perfect_film": 0.66}, "number_over_+0.8_eV": {"here": 0, "at_the_same_sites_in_the_perfect_film": 0}}, "rough_addition_to_the_shifts_beside_the_defect_if_it_were_alone,_with_no_background_or_free_carriers,_as_a_point_charge_in_the_film's_calculated_static_permittivity_eV": 0.2, "mean_seconds_for_one_hole_on_16_vCPUs,_with_the_last_two_starting_from_r²SCAN's_orbitals": {"the start in PBEsol": 226, "r²SCAN": 425, "LAK": 553, "HSE06": 1959}, "run_times": ["r²SCAN ground state, with core levels and field gradients, in VASP, 2 runs (153 to 154 atoms): 464 to 516 s each on 16 vCPUs (AMD EPYC, Intel Xeon).", "single points with a core hole in r²SCAN, then LAK, then HSE06, in VASP, 2 runs (154 atoms): 3,151 to 3,180 s each on 16 vCPUs (AMD EPYC, Intel Xeon).", "LAK ground state, with core levels and field gradients, in VASP (154 atoms): 472 s on 16 vCPUs (Intel Xeon).", "HSE06 ground state, with core levels and field gradients, in VASP (154 atoms): 2,366 s on 16 vCPUs (AMD EPYC)."]}